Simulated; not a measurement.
{"formula": "Sr2Au6In", "space_group": "P-3m1", "property": "plasma frequency and Fermi velocity", "method": {"name": "r²SCAN", "program": "The DFT code and BoltzTraP2 26.3.1", "known_error": "In our tests on 28 metals, its plasma frequencies missed the measured ones by 13% in the median and were mostly too high, most of all in the magnets Fe and FeSn, at 1.7 and 2.6 times the measured."}, "notes": ["BoltzTraP2 interpolated the bands from 888 irreducible k-points. The sums over the Fermi surface are at 300 K, without spin–orbit coupling. The plasma frequency is Drude's, unscreened. All electrons are taken to have one mean free path λ, which isn't calculated. Correlations that make electrons heavier are left out."], "structure": {"cell": {"a": 6.367, "c": 5.849}, "sites": [["Sr", "2d", "1/3", "2/3", 0.1653], ["Au", "6i", 0.1844, 0.8156, 0.6736], ["In", "1a", 0, 0, 0]], "relaxed_in": "r²SCAN", "starting_structure": "a calculated one from the Alexandria database"}, "values": {"plasma_frequency_eV": 4.81, "rms_fermi_velocity_1e5_m_per_s": 7.95, "resistivity_times_mean_free_path_1e-16_ohm_m2": 18.3, "lowest_plasma_frequency_eV": 3.57, "highest_plasma_frequency_eV": 5.32, "resistivity_times_mean_free_path_along_best_axis_1e-16_ohm_m2": 15.5, "resistivity_times_mean_free_path_along_worst_axis_1e-16_ohm_m2": 28.2}, "ground_state": {"method": "r²SCAN", "program": "dft", "energy_above_hull_meV_per_atom": 21, "magnetic_order": "none"}, "notes_on_the_results": {"notes": ["The plasma frequency is 5.32 eV in the ab plane and 3.57 along c, with a root mean square of 4.81. On their own k-mesh, these sums have 0.32 states per eV and atom at the Fermi level.", "The resistivity times λ is 15.5 × 10⁻¹⁶ Ω m² in the ab plane and 28.2 along c, with a harmonic mean of 18.3."]}, "run_times": {"this_property": ["r²SCAN single point with band energies (9 atoms, 252 k-points, bands at 62 k-points): 21 s on 4 vCPUs (AMD EPYC).", "r²SCAN single point with band energies, 6 runs (9 atoms, 252 k-points): from 9 s (bands at 126 k-points) to 26 s (bands at 320 k-points) on 16 vCPUs (AMD EPYC), summing to 2.0 min.", "BoltzTraP2, band interpolation and Boltzmann transport, 4 runs (9 atoms, 5 bands): from 7 s (62 irreducible k-points) to 12 s (888 irreducible k-points) on 4 vCPUs (AMD EPYC), summing to 36 s.", "Together these used 36 vCPU-minutes."]}}